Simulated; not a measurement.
{"material": "amorphous SiO₂/largely crystalline HfO₂ with an oxide layer of 75% Ac and 25% Ce", "family": "dipole layers between amorphous silica and largely crystalline hafnia", "design": {"dopant": "Ac", "codopant": "Ce", "share": 25}, "added_cations_1e14_per_cm2": {"Ac": 5.44, "Ce": 1.81}, "method": "Learned potentials made this structure. NEP89 quenched the two films, and PET-MAD relaxed them, and then, with every mass set to 25 u, melted the middle of the stack at 5000 K, held it at 3200 K for 4.5 ps, cooled it to 1400 K in 9 ps and then to 100 K, and relaxed it. r²SCAN at 500 eV (PAW, Γ point, dipole correction) then relaxed it for up to 12 steps, towards 0.12 eV/Å. Atoms tagged 0 stayed where the potentials put them, and those tagged 2 moved as one body. The undoped stacks' and crystalline oxides' values were calculated beforehand in the DFT code, with the same PAW files. A threshold shift is the vacuum step of a blank, which is the same stack with a layer of HfO₂, less this stack's.", "check_against_measurements": "This method missed its check: for six elements, differences between mean shifts were 0.32 V off, where 0.25 was allowed and predicting no change gives 0.44. That supports a large change's direction, and not its size. The other quantities are unchecked. No measured shift was compared for Ac. No measured shift was compared for Ce.", "limits": "There is no silicon channel, gate metal or fixed charge, and the layer was put at the interface by hand. The potentials have no explicit long-range electrostatics. PET-MAD's energies favour large dipoles more than r²SCAN's do, so it probably exaggerates differences between layers. The slab's free faces can set its gap. The melt's height is fixed by an assumed volume for each oxide, which the added thickness mostly repeats.", "note": "This is one small glass. Its step scatters from glass to glass by 0.6 to 1.2 V, depending on the layer, so only the mean of many is a prediction. A state's shares are as the DFT code divides it among the atoms, and another division would give other shares.", "zero_of_the_shifts": "The blank only adds HfO₂ to HfO₂, which should shift nothing, yet its vacuum step lies 0.26 ± 0.05 V from that of the stack with no layer, for an unknown cause. So the zero of these shifts is unsure by about that much, and those from the blank were mostly more negative than the measured ones.", "threshold_shift_of_all_cells_V": {"mean": -0.518, "standard_error": 0.067, "cells": 126, "mean_from_the_stack_with_no_layer": -0.249}, "r2SCAN": {"vacuum_step_hafnia_less_silica_eV": -0.442, "slab_gap_eV": 2.029, "highest_filled_state_shares": {"O": 0.95, "Si": 0.0, "Hf": 0.05, "Ce": 0.0, "Ac": 0.0}, "lowest_empty_state_shares": {"O": 0.03, "Si": 0.0, "Hf": 0.0, "Ce": 0.96, "Ac": 0.0}, "threshold_shift_V": -0.848, "largest_force_left_eV_per_angstrom": 0.1, "dopants": {"Ac": {"effective_coordination_number": 5.92, "oxygen_bond_angstrom": 2.539, "share_of_its_oxygens_on_Si": 0.13, "share_of_its_oxygens_on_Hf": 0.65}, "Ce": {"effective_coordination_number": 5.27, "oxygen_bond_angstrom": 2.243, "share_of_its_oxygens_on_Si": 0.18, "share_of_its_oxygens_on_Hf": 0.55}}, "Si_O_Si_bridges": 45, "oxygens_on_one_Si": 6, "O_O_bonds": 0}, "structure_from_the_learned_potentials": {"cell_angstrom": [10.5, 10.5, 30.0], "elements": "O Si O Si O O O Si Si Si Si O O O O O O O Si O O O O O O O O Si Si O O O Si Si Si Si O O O O O Si O Si Si O O Si O O O Si Si Si O O Si O O O O O O O O O O Si Si O O Si O O O Hf Hf O O O O Hf Hf O O Hf O O O Hf Hf O Hf O O O O O O Hf Hf Hf O Hf Hf O O O O O O O O O Hf Hf Hf O O O O Hf Hf O O O Hf O O Hf O Hf Hf O Hf O O O O Hf O O O O O O Ce O Ac O Ac Ac O O Ce O O O Ac Ac O Ac O O O", "tags": "000111001000100001110011001000101100001100001110000111111100111110111110122111221122221221111121112222111211111111122221222222111121212122122222111111111111111111111", "positions_angstrom": [[5.39, 8.342, 5.826], [2.246, 3.444, 5.91], [2.34, 6.485, 7.894], [2.407, 8.906, 11.415], [9.075, 5.106, 10.615], [0.96, 8.793, 12.104], [1.194, 2.421, 5.192], [0.856, 8.887, 6.409], [8.952, 4.039, 9.41], [4.861, 2.137, 6.525], [2.404, 6.354, 6.265], [0.125, 1.775, 7.518], [9.674, 9.469, 10.325], [1.341, 10.381, 5.971], [5.27, 7.155, 8.142], [6.27, 3.005, 6.537], [5.158, 4.375, 8.385], [3.51, 3.646, 10.179], [1.668, 1.25, 11.216], [5.634, 9.1, 13.127], [3.773, 2.955, 5.618], [7.704, 4.504, 8.42], [10.173, 6.406, 12.472], [3.477, 4.835, 12.601], [3.962, 6.274, 5.896], [1.108, 8.76, 8.006], [2.542, 8.158, 9.996], [6.443, 4.4, 7.389], [5.823, 9.786, 6.44], [7.312, 9.922, 5.851], [7.408, 0.265, 10.313], [1.628, 7.661, 5.67], [4.979, 5.206, 13.11], [7.276, 1.837, 10.668], [0.986, 2.712, 8.498], [5.941, 8.342, 8.997], [6.418, 5.698, 6.397], [5.719, 9.681, 8.069], [2.71, 0.008, 11.262], [9.014, 9.363, 12.913], [4.353, 1.982, 8.076], [0.433, 1.247, 6.014], [5.031, 0.62, 5.966], [8.786, 10.09, 6.404], [10.152, 9.719, 11.854], [5.299, 8.425, 10.482], [3.454, 8.132, 12.363], [1.553, 7.498, 8.908], [9.752, 8.802, 6.141], [9.444, 0.815, 5.552], [1.853, 4.984, 5.575], [2.658, 3.987, 11.496], [0.001, 5.823, 11.042], [5.046, 8.084, 12.034], [0.252, 0.776, 11.88], [2.182, 2.531, 12.116], [7.088, 3.21, 13.426], [5.86, 2.439, 10.175], [0.121, 3.906, 9.145], [8.699, 10.322, 8.019], [7.547, 8.308, 9.267], [5.567, 6.573, 12.395], [5.921, 4.007, 12.614], [0.403, 6.753, 9.765], [1.532, 1.775, 9.7], [2.088, 3.343, 7.509], [1.263, 4.774, 11.314], [8.342, 9.726, 9.461], [4.7, 3.077, 9.233], [8.513, 2.573, 9.925], [7.493, 2.036, 12.281], [5.295, 6.881, 6.54], [1.502, 0.015, 17.323], [7.781, 0.541, 24.803], [7.453, 9.291, 22.99], [6.913, 5.903, 20.432], [2.804, 0.827, 16.094], [3.675, 7.98, 20.208], [10.222, 0.546, 24.752], [4.924, 9.297, 22.794], [3.674, 2.496, 17.067], [3.351, 1.869, 21.168], [1.09, 4.04, 23.279], [2.53, 4.039, 24.805], [4.971, 7.545, 24.752], [8.927, 5.791, 24.379], [9.909, 0.437, 19.428], [7.781, 4.04, 24.808], [2.204, 2.29, 22.991], [10.487, 2.111, 20.367], [4.842, 9.058, 15.058], [2.358, 8.006, 17.763], [2.642, 3.856, 18.328], [7.531, 6.502, 16.268], [2.531, 0.54, 24.805], [10.365, 3.717, 16.222], [8.727, 2.893, 19.78], [1.486, 0.922, 21.178], [7.453, 2.292, 22.992], [3.675, 5.79, 24.38], [3.676, 9.289, 24.379], [6.34, 4.042, 23.28], [10.254, 6.666, 15.399], [0.246, 5.726, 20.591], [4.107, 7.397, 18.349], [2.203, 9.291, 22.99], [3.762, 0.248, 20.241], [6.424, 7.664, 21.144], [0.946, 7.445, 21.124], [1.132, 5.295, 18.832], [1.555, 1.813, 15.061], [6.389, 4.045, 21.093], [0.874, 3.921, 21.201], [5.564, 8.958, 18.685], [6.961, 2.266, 20.334], [1.09, 0.541, 23.28], [8.927, 2.291, 24.38], [10.222, 4.046, 24.749], [10.176, 2.298, 22.795], [7.547, 0.802, 16.746], [7.782, 7.54, 24.804], [1.091, 7.541, 23.277], [8.926, 9.29, 24.379], [2.531, 7.539, 24.803], [10.175, 9.3, 22.793], [10.174, 5.8, 22.794], [5.14, 9.3, 20.591], [1.072, 2.563, 18.756], [10.04, 7.93, 17.949], [5.939, 2.03, 16.766], [2.203, 5.789, 22.99], [5.77, 5.572, 16.582], [6.34, 7.541, 23.279], [6.372, 0.52, 21.156], [6.34, 0.54, 23.278], [9.591, 9.665, 15.876], [7.454, 5.79, 22.993], [10.222, 7.546, 24.75], [3.88, 5.4, 17.696], [3.676, 2.29, 24.381], [4.926, 2.296, 22.796], [4.971, 4.045, 24.752], [4.972, 0.542, 24.751], [4.924, 5.799, 22.795], [3.519, 3.363, 19.991], [8.263, 4.261, 13.78], [7.873, 0.26, 14.382], [4.899, 0.368, 15.882], [7.746, 8.842, 17.53], [6.497, 2.302, 14.63], [9.996, 1.439, 17.027], [9.438, 5.431, 17.378], [5.094, 5.387, 14.689], [8.833, 5.899, 19.964], [0.818, 8.418, 16.185], [9.314, 1.627, 14.524], [6.973, 8.975, 15.26], [6.145, 6.228, 18.668], [1.331, 9.316, 19.657], [0.174, 3.46, 13.98], [4.905, 7.606, 16.407], [8.396, 6.922, 13.906], [6.697, 3.878, 16.893], [2.856, 9.463, 15.115], [5.984, 1.946, 18.753]]}, "structure_after_r2SCAN": {"cell_angstrom": [10.5, 10.5, 30.0], "elements": "O Si O Si O O O Si Si Si Si O O O O O O O Si O O O O O O O O Si Si O O O Si Si Si Si O O O O O Si O Si Si O O Si O O O Si Si Si O O Si O O O O O O O O O O Si Si O O Si O O O Hf Hf O O O O Hf Hf O O Hf O O O Hf Hf O Hf O O O O O O Hf Hf Hf O Hf Hf O O O O O O O O O Hf Hf Hf O O O O Hf Hf O O O Hf O O Hf O Hf Hf O Hf O O O O Hf O O O O O O Ce O Ac O Ac Ac O O Ce O O O Ac Ac O Ac O O O", "tags": "000111001000100001110011001000101100001100001110000111111100111110111110122111221122221221111121112222111211111111122221222222111121212122122222111111111111111111111", "positions_angstrom": [[5.39, 8.342, 5.826], [2.246, 3.444, 5.91], [2.34, 6.485, 7.894], [2.45, 8.926, 11.385], [9.098, 5.125, 10.596], [0.999, 8.795, 12.059], [1.194, 2.421, 5.192], [0.856, 8.887, 6.409], [8.96, 4.047, 9.411], [4.861, 2.137, 6.525], [2.404, 6.354, 6.265], [0.125, 1.775, 7.518], [9.7, 9.394, 10.28], [1.341, 10.381, 5.971], [5.27, 7.155, 8.142], [6.27, 3.005, 6.537], [5.158, 4.375, 8.385], [3.584, 3.632, 10.222], [1.679, 1.262, 11.198], [5.8, 8.835, 13.16], [3.773, 2.955, 5.618], [7.704, 4.504, 8.42], [10.258, 6.369, 12.486], [3.459, 4.766, 12.701], [3.962, 6.274, 5.896], [1.108, 8.76, 8.006], [2.57, 8.159, 9.97], [6.443, 4.4, 7.389], [5.823, 9.786, 6.44], [7.312, 9.922, 5.851], [7.46, 0.255, 10.333], [1.628, 7.661, 5.67], [5.0, 5.174, 13.113], [7.335, 1.834, 10.679], [0.986, 2.712, 8.498], [5.941, 8.342, 8.997], [6.418, 5.698, 6.397], [5.719, 9.681, 8.069], [2.739, 0.031, 11.229], [9.062, 9.421, 12.871], [4.353, 1.982, 8.076], [0.433, 1.247, 6.014], [5.031, 0.62, 5.966], [8.786, 10.09, 6.404], [10.191, 9.712, 11.794], [5.317, 8.455, 10.479], [3.489, 8.168, 12.342], [1.553, 7.498, 8.908], [9.752, 8.802, 6.141], [9.444, 0.815, 5.552], [1.853, 4.984, 5.575], [2.693, 3.975, 11.512], [0.035, 5.818, 11.036], [5.069, 7.993, 12.011], [0.247, 0.766, 11.777], [2.163, 2.535, 12.106], [7.196, 3.274, 13.416], [5.918, 2.416, 10.149], [0.121, 3.906, 9.145], [8.699, 10.322, 8.019], [7.55, 8.301, 9.235], [5.486, 6.43, 12.175], [5.907, 3.933, 12.663], [0.4, 6.759, 9.749], [1.577, 1.79, 9.676], [2.088, 3.343, 7.509], [1.34, 4.8, 11.237], [8.356, 9.707, 9.461], [4.741, 3.064, 9.246], [8.546, 2.568, 9.896], [7.577, 2.073, 12.273], [5.295, 6.881, 6.54], [1.728, 0.145, 17.283], [7.92, 0.543, 24.854], [7.592, 9.293, 23.041], [7.068, 5.934, 20.454], [3.029, 0.985, 16.07], [3.787, 8.134, 20.196], [10.361, 0.548, 24.804], [5.064, 9.3, 22.845], [3.895, 2.622, 17.106], [3.381, 2.038, 21.166], [1.23, 4.043, 23.33], [2.67, 4.042, 24.856], [5.111, 7.548, 24.803], [9.066, 5.793, 24.43], [10.03, 0.509, 19.39], [7.92, 4.043, 24.858], [2.343, 2.293, 23.042], [10.629, 2.116, 20.41], [5.065, 9.177, 15.084], [2.565, 8.126, 17.719], [2.825, 3.972, 18.352], [7.661, 6.671, 16.234], [2.67, 0.542, 24.856], [10.708, 3.982, 16.378], [8.883, 2.964, 19.937], [1.591, 0.912, 21.229], [7.592, 2.295, 23.043], [3.815, 5.793, 24.431], [3.816, 9.292, 24.43], [6.48, 4.045, 23.331], [10.443, 6.853, 15.357], [0.412, 5.719, 20.675], [4.29, 7.511, 18.363], [2.342, 9.293, 23.042], [4.026, 0.44, 20.395], [6.528, 7.666, 21.198], [1.096, 7.446, 21.182], [1.302, 5.374, 18.917], [1.792, 2.051, 15.111], [6.54, 4.089, 21.149], [1.099, 3.903, 21.265], [5.773, 9.043, 18.759], [7.114, 2.298, 20.42], [1.229, 0.543, 23.33], [9.066, 2.294, 24.432], [10.361, 4.049, 24.8], [10.315, 2.3, 22.846], [7.803, 1.005, 16.762], [7.921, 7.543, 24.855], [1.23, 7.544, 23.328], [9.066, 9.293, 24.43], [2.67, 7.542, 24.854], [10.314, 9.302, 22.844], [10.314, 5.802, 22.845], [5.306, 9.374, 20.654], [1.342, 2.6, 18.891], [10.266, 8.146, 17.931], [6.12, 2.158, 16.791], [2.342, 5.792, 23.041], [5.936, 5.709, 16.573], [6.48, 7.543, 23.33], [6.63, 0.498, 21.207], [6.479, 0.543, 23.329], [9.822, 9.883, 15.784], [7.593, 5.792, 23.044], [10.361, 7.548, 24.801], [4.052, 5.53, 17.702], [3.815, 2.292, 24.432], [5.065, 2.299, 22.847], [5.11, 4.047, 24.803], [5.111, 0.545, 24.802], [5.064, 5.802, 22.846], [3.758, 3.522, 19.992], [8.32, 4.394, 13.692], [8.206, 0.457, 14.444], [5.109, 0.498, 15.915], [7.966, 9.148, 17.595], [6.692, 2.357, 14.65], [10.287, 1.664, 17.027], [9.606, 5.712, 17.439], [5.206, 5.533, 14.658], [9.006, 5.951, 20.037], [1.038, 8.601, 16.133], [9.546, 1.934, 14.518], [7.168, 9.232, 15.277], [6.343, 6.278, 18.686], [1.467, 9.324, 19.68], [0.393, 3.863, 14.089], [5.094, 7.761, 16.436], [8.433, 7.086, 13.911], [6.829, 4.014, 16.855], [3.072, 9.612, 15.077], [6.243, 2.014, 18.774]]}, "run_times": ["melt and quench of 2 cells with the learned potential PET-MAD, 64 runs (165 atoms): 2,107 to 7,137 s each on 4 vCPUs (AMD EPYC, Intel Xeon).", "r²SCAN relaxation, 128 runs (165 atoms): 450 to 18,720 s each on 16 vCPUs (AMD EPYC, Intel Xeon).", "HSE06 single point, 4 runs (165 atoms): 809 to 3,202 s each on 16 vCPUs (AMD EPYC, Intel Xeon)."]}